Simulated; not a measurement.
{"formula": "KB3O5", "space_group": "P2_1/c", "property": "relaxed structure and ground state", "method": {"name": "PBE+D3", "program": "dft", "in_general": "The crystal is relaxed with density functional theory in a plane-wave PAW code, using PBE+D3, with spin. That is PBE, a GGA functional, with the D3(BJ) correction for dispersion forces. DFT starts from a learned potential's guess (PET-MAD or PET-OMat) where that lies near the starting structure, and from the starting structure too where the guess goes far. A few collinear magnetic orders are tried wherever a moment survives, and the relaxation keeps the starting symmetry unless such an order lowers it. All this is at 0 K, for perfectly ordered crystals, without zero-point energy, spin–orbit coupling or a Hubbard U."}, "structure": {"cell": {"a": 9.328, "b": 6.682, "c": 21.151, "beta": 94.51}, "sites": [["K", "4e", 0.0688, 0.0499, 0.2626], ["K", "4e", 0.2291, 0.6999, 0.5384], ["K", "4e", 0.4016, 0.6884, 0.3826], ["B", "4e", 0.0174, 0.2032, 0.112], ["B", "4e", 0.1056, 0.1403, 0.9004], ["B", "4e", 0.1471, 0.0058, 0.4216], ["B", "4e", 0.2028, 0.0756, 0.6679], ["B", "4e", 0.2594, 0.2419, 0.5719], ["B", "4e", 0.3322, 0.2485, 0.9639], ["B", "4e", 0.3538, 0.7039, 0.2164], ["B", "4e", 0.415, 0.0195, 0.2787], ["B", "4e", 0.4858, 0.2166, 0.3719], ["O", "4e", 0.018, 0.0026, 0.8691], ["O", "4e", 0.0608, 0.1583, 0.3935], ["O", "4e", 0.0812, 0.1921, 0.6694], ["O", "4e", 0.1126, 0.6917, 0.9142], ["O", "4e", 0.1216, 0.1896, 0.0629], ["O", "4e", 0.2219, 0.9214, 0.7095], ["O", "4e", 0.2307, 0.0946, 0.9348], ["O", "4e", 0.2707, 0.0474, 0.458], ["O", "4e", 0.3026, 0.1206, 0.6239], ["O", "4e", 0.3209, 0.8723, 0.2576], ["O", "4e", 0.3628, 0.2084, 0.032], ["O", "4e", 0.3813, 0.1034, 0.3368], ["O", "4e", 0.392, 0.7235, 0.6542], ["O", "4e", 0.4672, 0.229, 0.9329], ["O", "4e", 0.4685, 0.5809, 0.2503]], "relaxed_in": "PBE+D3", "starting_structure": "one from the Crystallography Open Database (Filatov et al., 2004), in which we moved two misplaced O atoms to complete its borate groups", "before_relaxation": {"space_group": "P2_1/c", "cell": {"a": 9.319, "b": 6.648, "c": 21.094, "beta": 94.38}, "sites": [["K", "4e", 0.0681, 0.0364, 0.2601], ["K", "4e", 0.2305, 0.6987, 0.5378], ["K", "4e", 0.4034, 0.6857, 0.3836], ["B", "4e", 0.0176, 0.2026, 0.112], ["B", "4e", 0.106, 0.1423, 0.9003], ["B", "4e", 0.1471, 0.0038, 0.4208], ["B", "4e", 0.2006, 0.0729, 0.6672], ["B", "4e", 0.255, 0.2394, 0.5708], ["B", "4e", 0.3315, 0.2496, 0.9634], ["B", "4e", 0.3526, 0.7031, 0.2159], ["B", "4e", 0.4161, 0.0157, 0.279], ["B", "4e", 0.4854, 0.2147, 0.3722], ["O", "4e", 0.0178, 0.0047, 0.8698], ["O", "4e", 0.0616, 0.157, 0.3927], ["O", "4e", 0.0824, 0.194, 0.6693], ["O", "4e", 0.1127, 0.6931, 0.9129], ["O", "4e", 0.1206, 0.1919, 0.0627], ["O", "4e", 0.2214, 0.916, 0.7075], ["O", "4e", 0.2298, 0.0962, 0.9343], ["O", "4e", 0.2695, 0.0461, 0.4576], ["O", "4e", 0.2992, 0.1155, 0.6224], ["O", "4e", 0.3292, 0.8743, 0.2507], ["O", "4e", 0.36, 0.2093, 0.0316], ["O", "4e", 0.3835, 0.098, 0.3376], ["O", "4e", 0.3934, 0.7232, 0.6542], ["O", "4e", 0.4656, 0.2299, 0.9328], ["O", "4e", 0.4668, 0.5771, 0.2489]]}}, "values": {"volume_Å3_per_atom": 12.17, "density_g_per_cm3": 2.3, "formation_energy_eV_per_atom": -2.443, "band_gap_eV": 5.35, "least_direct_gap_eV": 5.35, "magnetic_order": "none"}, "notes_on_the_results": {"notes": ["Relaxed KB₃O₅: space group P2_1/c, 108 atoms in the primitive cell, 12.17 Å³ per atom, 2.30 g/cm³", "Neighbours: K1 has 7 O (6 at 2.63 to 2.87 and 1 at 3.22 Å) [2 more O at 3.58 to 3.67 Å]. K2 and K3 have 10 O at 2.74 to 3.48 Å [1 more O at 3.77 to 3.79 Å]. B1, B6 and B7 have 4 O at 1.47 to 1.50 Å. B2, B3, B4, B5, B8 and B9 have 3 O at 1.35 to 1.41 Å. O1, O2 and O13 have 2 B at 1.36 to 1.48 Å (120 to 129° apart) and 2 K (1 at 2.78 to 2.87 and 1 at 3.30 to 3.48 Å). O3, O4 and O7 have 2 B at 1.36 to 1.50 Å (122 to 133° apart) and 2 K at 2.63 to 2.95 Å. O5, O6 and O15 have 2 B at 1.35 to 1.49 Å (121 to 124° apart) and 1 K at 2.83 to 3.00 Å. O8, O9, O12 and O14 have 2 B at 1.36 to 1.48 Å (119 to 125° apart) and 2 K at 2.86 to 3.38 Å. O10 and O11 have 2 B at 1.37 to 1.47 Å (118 to 126° apart) and 2 K at 2.64 to 3.01 Å. The shortest K–B distance is 3.13 Å and K–K 3.60 Å.", "DFT ends in this structure both from the starting structure and from a learned potential's guess.", "Formation energy: −2.443 eV per atom, from bcc K (space group Im-3m), α-rhombohedral B (space group R-3m) and O₂ molecules.", "Magnetism: no moments survive from a start with parallel spins.", "Band gap (PBE+D3): 5.35 eV, direct, at Γ."]}, "run_times": {"this_calculation": ["The learned potential PET-MAD, first guess at the structure, which DFT may not use (108 atoms): 45 s on 4 vCPUs (AMD EPYC).", "PBE+D3 single point, 3 runs (108 atoms): from 21 s to 91 s (both of those: 8 k-points, spin-polarised) on 16 vCPUs, summing to 2.7 min.", "PBE+D3 relaxation, 2 runs (108 atoms, 6 steps): 19 s (9 k-points) and 37 s (8 k-points) on 16 vCPUs (AMD EPYC).", "PBE+D3 single point with band energies, 2 runs (108 atoms, 8 k-points): 15 s (bands at 5 k-points) and 56 s (bands at 54 k-points) on 16 vCPUs (AMD EPYC).", "s-dftd3, D3 dispersion energies at several volumes (108 atoms): 1 s on 4 vCPUs (AMD EPYC).", "Together these used 80 vCPU-minutes."]}}